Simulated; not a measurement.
{"formula": "Pb2VO2F5", "space_group": "P-1", "property": "Bader charges", "method": {"name": "r²SCAN, with Bader's analysis of the density", "program": "our DFT code", "known_error": "In our tests on over 100 crystals, our DFT code's and VASP's mean charges of an element differed by 0.01 e in the median, and by about 0.3 e at most, in perchlorates, where our DFT code's match a calculation with all the electrons."}, "notes": ["Sites are numbered by element in the order of the structure's list, and are given only where an element's atoms differ by 0.05 e or more.", "A Bader charge is not an oxidation state: in a salt it's usually smaller, and in an alloy it also counts how the atoms share the space.", "Our own script averages the atoms' charges, and gives any maximum of the density on a bond between two like atoms of a non-metal or metalloid to those atoms.", "The values leave out spin–orbit coupling.", "The remaining notes are on the crystal's structure and ground state.", "In our tests on thirteen oxides of pentavalent V, the gap in r²SCAN was from 13% narrower than the measured one to 30% wider, and more often wider."], "structure": {"cell": {"a": 5.738, "b": 7.319, "c": 8.232, "alpha": 100.53, "beta": 109.45, "gamma": 109.98}, "sites": [["Pb", "2i", 0.0133, 0.241, 0.3899], ["Pb", "2i", 0.2976, 0.7892, 0.2382], ["V", "2i", 0.3907, 0.3091, 0.0929], ["O", "2i", 0.0855, 0.2336, 0.0904], ["O", "2i", 0.4697, 0.8236, 0.8021], ["F", "2i", 0.1405, 0.5981, 0.4105], ["F", "2i", 0.2678, 0.015, 0.4959], ["F", "2i", 0.2715, 0.149, 0.851], ["F", "2i", 0.2863, 0.5225, 0.9563], ["F", "2i", 0.452, 0.4489, 0.703]], "relaxed_in": "r²SCAN", "starting_structure": "a measured one from the Crystallography Open Database"}, "values": {"mean_charges_e": {"Pb": 1.63, "V": 2.37, "O": -0.92, "F": -0.76}, "charges_of_unlike_sites_e": {"F1": -0.77, "F2": -0.79, "F3": -0.72, "F4": -0.78, "F5": -0.73}, "mean_basin_volumes_Å3": {"Pb": 20.5, "V": 6.5, "O": 15.2, "F": 13.3}}, "ground_state": {"method": "r²SCAN", "program": "our DFT code", "energy_above_hull_meV_per_atom": 0, "magnetic_order": "none"}, "run_times": {"this_property": ["Our DFT code, r²SCAN single point with Bader charges (20 atoms, 168 k-points): 16 s on 16 vCPUs (AMD EPYC)."]}}